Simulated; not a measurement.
{"formula": "TiO2", "space_group": "P2_1/c", "property": "point defect", "of": {"defect": "Ta on Ti's site"}, "method": {"name": "r²SCAN supercell at one k-point, searched from several starting structures in PBEsol, relaxed in VASP, given its energies by single points in our DFT code, corrected for its size, and set against HSE06's band edges", "program": "VASP 6.6.1 for the supercells' structures, with our DFT code for their energies, our DFT code for the band edges and the permittivity, and pydefect 0.10.1 for the correction", "known_error": "Twenty donors' levels were 0.15 eV from measured ones on average, but the seven deeper than 0.1 eV were 0.4 off and the worst 1.4; formation energies were 0.5 eV off for Schottky and Frenkel pairs, nearly all in halides, and a like calculation of neutral oxygen vacancies was 0.8 eV off. All those tests but the oxygen vacancies' had VASP's energies for the supercells, and not our DFT code's. The cells weren't relaxed again in our DFT code, which would usually change the energies only slightly."}, "notes": ["Charges from +1 to −1 were calculated, in a supercell of 96 atoms whose images lie 10.1 Å apart. There, at one mean-value k-point, away from Γ, VASP relaxed ten defect structures with PBEsol, and then, with r²SCAN, the best at each charge that the defect held. A relaxation stops, often at its first step in the second functional, once it is predicted to gain under 4 meV more in the first or 8 meV in the second, and that gain is counted. One that runs out of steps may have up to 50 meV left. The size correction (after Kumagai and Oba) uses a static permittivity of 21 to 30 by axis.", "Only the nearest neighbours are listed, so longer bonds may be left out. In such a compound of Ti, HSE06's gap may be too wide as well as too narrow, and the levels' depths err with it. The edges' error also passes into the formation energies of charged states, and of those with a shallow or localised carrier.", "Spin–orbit coupling is left out, though it is strong in the 5d shell of Ta, so any level or spin that involves that shell is less sure.", "The remaining notes are on the crystal's structure and ground state.", "The gap in r²SCAN is typically 20 to 30% too narrow, by our tests."], "caution": "Some of these results are doubtful; see the notes after them.", "values": {"host_band_gap_eV": 3.84, "stable_charges": [1, 0], "further_charges_may_be_stable": true, "transition_levels": [{"charges": "+1/0", "above_valence_band_eV": null, "below_conduction_band_eV": null}], "formation_energy_with_fermi_level_at_valence_band_top_eV": {"+1": -3.06, "0": null}, "formation_energy_with_fermi_level_in_mid_gap_eV": -1.14, "growth_for_these_energies": {"favours_the_defect": "most", "chemical_potentials_from_elements_at_0_K_eV": {"Ta": -3.31, "Ti": -3.85}, "in_equilibrium_with": ["solid Ti₉O₁₇ from the Materials Project", "solid Ta₂O₅ (structure by analogy)"]}, "unpaired_electrons": {"+1": 0, "0": 1}}, "structure": {"cell": {"a": 4.804, "b": 4.866, "c": 5.04, "beta": 99.87}, "sites": [["Ti", "4e", 0.223, 0.0545, 0.2855], ["O", "4e", 0.0537, 0.742, 0.5366], ["O", "4e", 0.4365, 0.1777, 0.6477]], "relaxed_in": "r²SCAN", "starting_structure": "a calculated one from the Materials Project"}, "ground_state": {"method": "r²SCAN", "program": "our DFT code", "energy_above_hull_meV_per_atom": 41, "magnetic_order": "none"}, "notes_on_the_results": {"notes": ["Aligned by the mean electrostatic potential, HSE06's valence-band top lies 0.60 eV below r²SCAN's, and its conduction-band bottom 0.56 eV above r²SCAN's, whose gap is 2.68 eV with the supercell's settings. Unless it is said below, a deep level stays put while those edges move, so its depth changes by that edge's shift.", "The formation energies and levels are from single points in our DFT code with r²SCAN, at the same k-point, on the structures that VASP relaxed: the perfect cell's and the defect's at a charge of +1, and also as the trapped electron distorts it. The elements' energies are our DFT code's too, as the chemical potentials are. The structures, the spins, the orbitals that decide which states count and the relaxation that follows a capture are VASP's. So are r²SCAN's own gap and band edges above.", "It isn't known whether the defect can turn negative.", "At a charge of +1, it has 7 O at 1.93 to 2.14 Å, where Ti had 7 O at 1.86 to 2.22 Å. At a charge of 0 the defect has the localised electron. 46% of its orbital is on one Ti, with 21% in all on three more Ti nearby. The first Ti's 7 bonds to O, of 1.85 to 2.24 Å, change by between −0.07 and +0.09 Å.", "Lower forms of this crystal don't count as competing phases. So where a listed phase is only such a form with defects in it, as judged by its atoms' distances to their neighbours, its energy is raised by this crystal's height above that form.", "The following capture's numbers are only for information, and aren't settled, since the energy of one of its two charges isn't. At a charge of 0 the defect can capture a hole from the valence-band top, which frees 3.66 eV. The atoms then move, by 1.0 amu^½ Å in mass-weighted distance, and give 0.43 eV to phonons, so the emission peaks at 3.23 eV. Of that relaxation, 0.18 eV is the correction for the cell's size, mostly for the ions' polarisation beyond it. The motion and its forces are only those within the cell. By the forces that set off that motion, the phonons' mean energy is 77 meV, and so the Huang–Rhys factor is 5.6. That makes the band 0.43 eV wide at half its height in the cold, and 0.45 eV at 300 K. The two states' parabolas cross 6.0 eV up, which is the classical barrier to capture without light. Any error in HSE06's gap passes into these energies.", "Where Ta has a partly filled d or f shell, its levels are less sure, since r²SCAN misplaces such a shell. At a charge of −1 the extra electrons spread widely from each of the search's usual starting structures that settled in PBEsol, whose conduction band lies too low. So four distorted starting structures were relaxed again at a k-point where that band lies 0.09 eV higher. None gave a settled structure with those electrons localised in the gap. A DX centre isn't ruled out.", "At a charge of 0 the electron is loosely trapped. In our tests such ones came out up to 1.1 eV deeper than in HSE06, so that charge's energy and levels aren't settled.", "These numbers aren't settled, and are only for information. With the Fermi level at the valence-band top, the formation energy came out at 0.60 eV at a charge of 0. A localised carrier's energy is from an orbital of the distorted cell without it, and moves with its band edge from r²SCAN to HSE06. Counted from the valence-band top, the runs put the level (+1/0) at 3.66 eV.", "O₂ is taken as no richer than at 1000 K and 1 bar, and all else is at 0 K. With the Fermi level less than 3.06 eV above the valence-band top its energy is below zero, so it would form until it had pushed the Fermi level back.", "The remaining notes are on the crystal's structure and ground state.", "The crystal lies 41 meV per atom above another structure of this formula, a measured one (COD 7206075) in space group I4_1/amd.", "Another structure of this formula, a measured one (COD 9001681) in space group P4_2/mnm, lies 27 meV per atom below the crystal."]}, "run_times": {"this_property": ["Our DFT code, r²SCAN single point (12 atoms, 90 k-points): 7 s on 4 vCPUs (AMD EPYC).", "Our DFT code, HSE06 single point with band energies (12 atoms, 90 k-points, bands at 5 k-points): 59 s on 16 vCPUs (AMD EPYC).", "Our DFT code, r²SCAN single point with band energies (12 atoms, 160 k-points, bands at 4 k-points): 10 s on 4 vCPUs (AMD EPYC).", "Our DFT code, r²SCAN DFPT Γ-point phonons, permittivity and Born charges with their ground state (12 atoms, 126 k-points, further k-points of its own for the field's response): 22 s on 16 vCPUs (AMD EPYC).", "pydefect, finite-size charge corrections, 16 runs: 2 to 5 s each on 4 vCPUs (AMD EPYC), summing to 42 s.", "Our DFT code, r²SCAN single point, 3 runs (96 atoms, 1 k-point): from 35 s (charged cell) to 1.7 min on 4 vCPUs (Intel Xeon), summing to 3.0 min.", "Our DFT code, r²SCAN single point with band energies (12 atoms, 160 k-points, bands at 18 k-points): 14 s on 4 vCPUs (Intel Xeon).", "Its runs, timed or not, include those on the perfect crystal, and any on an element, but not those behind its hull of competing phases."]}}